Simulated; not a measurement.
{"formula": "Ba2AlUS6", "space_group": "Fm-3m", "property": "effective masses", "method": {"name": "r²SCAN without spin–orbit coupling or phonons, as the bare bands' conductivity masses, averaged over each edge's carriers at 300 K", "program": "The DFT code and BoltzTraP2 26.3.1", "known_error": "We have no test on magnets or on f bands, whose masses depend strongly on the functional."}, "notes": ["The distance to the next band is the least at one k-point, among the states within 0.1 eV of the edge.", "The masses are averaged over magnetic domains.", "The moments are held in their order, which a real crystal may have lost at 300 K. Another order, even of nearly the same energy, can halve or double a heavy mass.", "In reality an actinide's 5f bands are much changed by spin–orbit coupling and by correlation, which are left out, so the figures for any edge that is made of them are only a rough guide.", "The remaining notes are on the crystal's structure and ground state.", "A partly filled 5f shell has several states in r²SCAN, and a calculation can end in one that is up to 0.1 eV per atom above the lowest, with another gap and another ranking of the magnetic orders.", "The ground state's moments on uranium are the spins alone, without the orbital moments that spin–orbit coupling brings. The real moments on uranium, and their order, may be quite different, or they may vanish.", "r²SCAN puts the filled 5f levels of uranium too high and the empty ones too low, so the real gap may be much wider than r²SCAN's.", "r²SCAN can choose the wrong magnetic order, or give one to a crystal that really has none."], "caution": "Some of these results are doubtful; see the notes after them.", "structure": {"cell": {"a": 9.933}, "sites": [["Ba", "8c", 0.25, 0.25, 0.25], ["Al", "4a", 0, 0, 0], ["U", "4b", 0.5, 0.5, 0.5], ["S", "24e", 0.2409, 0, 0]], "relaxed_in": "r²SCAN", "starting_structure": "a calculated one from the Alexandria database"}, "values": {"electron_mass_mₑ": 2.1, "electron_density_of_states_mass_mₑ": 5.5, "effective_density_of_conduction_states_at_300_K_per_cm3": 3.2e+20, "distance_to_the_next_conduction_band_of_its_spin_eV": 0.13, "hole_mass_mₑ": 0.77, "hole_density_of_states_mass_mₑ": 2.3, "effective_density_of_valence_states_at_300_K_per_cm3": 8.6e+19, "distance_to_the_next_valence_band_of_its_spin_eV": 0.0}, "ground_state": {"method": "r²SCAN", "program": "dft", "energy_above_hull_meV_per_atom": 31, "magnetic_order": "antiferromagnetic"}, "notes_on_the_results": {"notes": ["The gap of these bands, 0.94 eV, is well under HSE06's, 1.61, so their edges may be other states than the real ones, or have other shapes.", "The magnetic cell is twice as large as the crystal's primitive cell. That folds the bands, so the next band can be the same one, brought from another wavevector."]}, "run_times": {"this_property": ["r²SCAN single point with band energies, 7 runs (20 atoms, 108 k-points, spin-polarised): from 27 s (bands at 2 k-points) to 1.7 min (bands at 250 k-points) on 16 vCPUs (Intel Xeon), summing to 7.7 min.", "BoltzTraP2, band interpolation and Boltzmann transport (20 atoms, 16 bands, 587 irreducible k-points): 9 s on 4 vCPUs (AMD EPYC).", "Together these used 2.1 vCPU-hours."]}}